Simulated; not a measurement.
{"formula": "BaYZn3GaO7", "space_group": "P6_3mc", "property": "second-order optical susceptibility", "method": {"name": "r²SCAN perturbation theory to third order, for the electrons at low frequency with the ions held", "program": "The DFT code, with our own scripts for the figures over directions", "known_error": "In our tests on 17 crystals with gaps over 1.5 eV in r²SCAN, a main entry was typically 15% from the one measured with infrared light and at worst 3 times it, in NaNO₂, and small entries were far rougher."}, "notes": ["The response has local fields but no excitons, and keeps r²SCAN's own gap, which is about 2.9 eV on its k-mesh, though a mesh can miss the band edges.", "d is half of χ⁽²⁾, in Voigt's notation with x along a and z along c. Symmetry, and Kleinman's at low frequency, gives the entries that aren't listed, and all change sign in the inverted crystal.", "A powder's d is Kurtz and Perry's root mean square over orientations, which ignores phase matching. The largest d is a size, without its sign.", "Miller's ratio is the powder's d over the cube of the mean linear susceptibility.", "r²SCAN can make the gap of an oxide of Zn far too narrow and the electrons' response too large, as in our tests it made ZnO's d₃₃ three times what Zu et al. (arXiv:2304.14532) measured.", "The remaining notes are on the crystal's structure and ground state.", "The gap in r²SCAN is typically 20 to 30% too narrow, by our tests."], "caution": "Some of these results are doubtful; see the notes after them.", "values": {"powder_d_pm_per_V": 0.88, "largest_d_with_pump_and_harmonic_polarised_alike_pm_per_V": 2.06, "light_polarised_for_that_d": "along c", "d_pm_per_V": {"d33": 2.06, "d31": -0.54}, "refractive_indices_for_light_polarised": {"across c": 1.942, "along c": 1.943}, "miller_ratio_pm_per_V": 0.041}, "structure": {"cell": {"a": 6.336, "c": 10.304}, "sites": [["Ba", "2b", "1/3", "2/3", 0], ["Y", "2b", "1/3", "2/3", 0.3488], ["Zn", "6c", 0.1708, 0.8292, 0.6643], ["Ga", "2a", 0, 0, 0.4137], ["O", "2a", 0, 0, 0.2326], ["O", "6c", 0.1588, 0.8412, 0.4719], ["O", "6c", 0.4929, 0.5071, 0.2144]], "relaxed_in": "r²SCAN", "starting_structure": "a calculated one from the Materials Project"}, "ground_state": {"method": "r²SCAN", "program": "dft", "energy_above_hull_meV_per_atom": 0, "magnetic_order": "none"}, "notes_on_the_results": {"notes": ["A vibration at Γ is imaginary, at 63i cm⁻¹, so in r²SCAN the crystal would distort, unless zero-point motion or heat holds it. The values are for the structure as it stands."]}, "run_times": {"this_property": ["r²SCAN DFPT Raman tensors and χ⁽²⁾ with their ground state (26 atoms, 48 k-points, further k-points of its own for the field's response): 2.8 min on 16 vCPUs (AMD EPYC)."]}}